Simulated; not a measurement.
{"formula": "Cr3Ga", "space_group": "Pm-3n", "property": "relaxed structure and ground state", "method": {"name": "vdW-DF-cx", "program": "VASP 6.6.1", "in_general": "The crystal is relaxed with density functional theory in VASP, a plane-wave PAW code, using vdW-DF-cx, a nonlocal van der Waals functional, with spin. DFT starts from a learned potential's guess (PET-MAD or PET-OMat) where that lies near the starting structure, and from the starting structure too where the guess goes far. A few collinear magnetic orders are tried wherever a moment survives, and the relaxation keeps the starting symmetry unless such an order lowers it. All this is at 0 K, for perfectly ordered crystals, without zero-point energy, spin–orbit coupling or a Hubbard U. VASP gives the energies, forces and stresses, and our own optimiser moves the atoms and the cell, with the stress corrected for the finite cutoff."}, "values": {"volume_Å3_per_atom": 11.72, "density_g_per_cm3": 7.99, "formation_energy_eV_per_atom": -0.064, "band_gap_eV": 0.0, "magnetic_order": "none"}, "structure": {"cell": {"a": 4.544}, "sites": [["Cr", "6c", 0.25, 0, 0.5], ["Ga", "2a", 0, 0, 0]], "relaxed_in": "vdW-DF-cx", "starting_structure": "a measured one from the Crystallography Open Database", "before_relaxation": {"space_group": "Pm-3n", "cell": {"a": 4.652}, "sites": [["Cr", "6c", 0.25, 0, 0.5], ["Ga", "2a", 0, 0, 0]]}}, "measured": ["Measured at an unlisted temperature: a = 4.652 Å (Girgis, Journal of the Less-Common Metals 65, 1, 1979; COD 1524415). The relaxed volume is 6.8% smaller."], "notes_on_the_results": {"notes": ["Relaxed Cr₃Ga: space group Pm-3n, 8 atoms in the primitive cell, 11.72 Å³ per atom, 7.99 g/cm³", "Neighbours: Cr has 10 Cr (2 at 2.27 and 8 at 2.78 Å) and 4 Ga at 2.54 Å. Ga has 12 Cr at 2.54 Å [icosahedron]. The shortest Ga–Ga distance is 3.93 Å.", "Formation energy: −0.064 eV per atom, from antiferromagnetic bcc Cr (space group Im-3m) and α-Ga (space group Cmce).", "Magnetism: no moments. No lower state came from starting with parallel or opposed spins.", "Band gap (vdW-DF-cx): none, so it is a metal. The density of states at the Fermi level, averaged over about 0.1 eV, is 0.67 per eV per atom."]}, "run_times": {"this_calculation": ["VASP, vdW-DF-cx single point, 10 runs (8 atoms): from 37 s (256 k-points, light settings) to 3.8 min (256 k-points, spin-polarised, light settings) on 16 vCPUs, summing to 15 min.", "VASP, vdW-DF-cx single point, 7 runs (16 atoms, 128 k-points, spin-polarised, light settings): 4.0 to 9.4 min each on 32 vCPUs (AMD EPYC), summing to 42 min.", "The learned potential PET-OMat, finite-difference Hessian to precondition DFT's relaxation, 3 runs: from 7 s (8 atoms) to 7 s (16 atoms) on 4 vCPUs (Intel Xeon), summing to 21 s.", "VASP, vdW-DF-cx relaxation (8 atoms, 256 k-points, 3 steps): 2.8 min on 16 vCPUs (AMD EPYC).", "VASP, vdW-DF-cx relaxation, 2 runs (16 atoms, 175 k-points, spin-polarised, 8 steps): 30 to 37 min each on 32 vCPUs (AMD EPYC).", "VASP, vdW-DF-cx single point with band energies (8 atoms, 500 k-points, bands at 55 k-points): 88 s on 16 vCPUs (AMD EPYC).", "Together these used 63 vCPU-hours."]}}